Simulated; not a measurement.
{"formula": "Cr2O5", "space_group": "P-1", "property": "relaxed structure and formation energy", "method": {"name": "r²SCAN+U+rVV10 (U = 1 eV on Cr)", "program": "dft", "known_error": "On oxides and halides with a U in our tests, it missed measured formation enthalpies by 0.03 eV per atom and volumes by 2% on average. Its competing phases and elements may have used any of our builds. Put on one zero, their energies agreed within 0.13 meV per atom in nine of ten, but about one magnetic run in fifty ended in another state."}, "notes": ["The hull is built from a list of measured and predicted phases of these elements, in the same method. Most of those were relaxed by a learned potential and then loosely by DFT, which in a few left the potential's cell as it was.", "The energies of the metals with a U, and of O₂, F₂ and Cl₂, each have a shift that is fitted to measured formation enthalpies.", "A label such as Cr1 counts that element's sites, in the structure's order.", "The formation energy is relative to Cr's fitted energy and O₂'s fitted energy.", "Its gap is called direct or indirect in the zone of the magnetic cell, which is twice as large as the crystal's primitive cell and folds its bands.", "r²SCAN+U+rVV10 can choose the wrong magnetic order, or give one to a crystal that really has none."], "caution": "Some of these results are doubtful; see the notes after them.", "values": {"formation_energy_eV_per_atom": -1.62, "energy_above_hull_meV_per_atom": 169, "band_gap_eV": 0.94, "gap_is_direct": true, "least_direct_gap_eV": 0.94, "density_g_per_cm3": 3.34, "volume_Å3_per_atom": 13.07, "magnetic_order": "antiferromagnetic", "kind_of_order_is_decided_in_this_method": true, "net_moment_μB_per_formula_unit": 0.0, "dimensions_of_bonding": 2, "is_polar": false, "nearest_neighbours_Å": {"Cr–O": 1.55}, "neighbours": {"Cr1": "5 O (1 at 1.55 and 4 at 1.78 to 1.92 Å) [CrO₅ square pyramid]", "Cr2": "4 O at 1.56 to 1.84 Å [CrO₄ tetrahedron, uneven bonds, angles 100 to 117°]", "O1 and O2": "1 Cr at 1.55 to 1.56 Å", "O3": "3 Cr (1 at 1.84 and 2 at 1.92 Å)", "O4 and O5": "2 Cr at 1.70 to 1.83 Å (136 to 158° apart)"}, "shortest_distances_of_other_pairs_Å": {"Cr–Cr": 3.02}, "lowest_mixture_of_other_formulas": [{"formula": "CrO2", "space_group": "P4_2/mnm", "share_of_atoms": 0.857, "formation_energy_eV_per_atom": -2.087, "structure_is_from": "the Materials Project"}, {"formula": "O2", "share_of_atoms": 0.143}], "energy_above_that_mixture_meV_per_atom": 169}, "structure": {"cell": {"a": 4.702, "b": 6.168, "c": 6.477, "alpha": 77.2, "beta": 88.82, "gamma": 87.67}, "sites": [["Cr", "2i", 0.3702, 0.1917, 0.3385], ["Cr", "2i", 0.3898, 0.7302, 0.1803], ["O", "2i", 0.058, 0.7409, 0.1756], ["O", "2i", 0.0424, 0.2064, 0.3601], ["O", "2i", 0.4914, 0.885, 0.3773], ["O", "2i", 0.5007, 0.4634, 0.3084], ["O", "2i", 0.4378, 0.206, 0.0571]], "relaxed_in": "r²SCAN+U+rVV10 (U = 1 eV on Cr)", "before_relaxation": {"source": "a guess, made by putting other elements into another crystal's structure, and relaxing or resizing it with learned potentials", "space_group": "P-1", "cell": {"a": 6.23, "b": 6.239, "c": 7.216, "alpha": 78.04, "beta": 80.15, "gamma": 77.61}, "sites": [["Cr", "2i", 0.1575, 0.2085, 0.0662], ["Cr", "2i", 0.3269, 0.6599, 0.1056], ["O", "2i", 0.0302, 0.6816, 0.0913], ["O", "2i", 0.0603, 0.1767, 0.2832], ["O", "2i", 0.3006, 0.956, 0.0114], ["O", "2i", 0.3505, 0.6131, 0.322], ["O", "2i", 0.3719, 0.3775, 0.022]]}}, "notes_on_the_results": {"notes": ["DFT reaches this structure both by itself and after a learned potential has taken the relaxation's first steps. No distortion of lower symmetry was looked for, except any that an order of spins or orbitals brings, so the crystal may be unstable against one.", "The crystal's relaxation moved far from the starting structure.", "Through its 5 O, Cr1 shares an edge with 1 Cr, and corners with 4 Cr (Cr–O–Cr 119 to 158°). Through its 4 O, Cr2 shares corners with 4 Cr (Cr–O–Cr 119 to 158°).", "The strongest bonds, judged by their lengths, form layers, and the shortest contact between those is O–O at 2.77 Å.", "Another structure of this formula, one from the Materials Project in space group Pmmn, lies 58 meV per atom below the crystal. That structure has a formation energy of −1.678 eV per atom and 12.7 Å³ per atom, and is listed with 14 atoms in its primitive cell. On its own mesh of k-points, that structure's gap is 1.6 eV in r²SCAN+U+rVV10 (a full calculation may find another magnetic order, and a gap that differs by about 1 eV).", "Occupations of the d shells' natural orbitals, out of 1 for each spin, with U = 1 eV on Cr: Cr2, majority 0.92, 0.46 × 2, 0.41, 0.36 and minority 0.40, 0.37, 0.35, 0.31, 0.24; Cr1, majority 0.94, 0.47, 0.44 × 2, 0.37 and minority 0.39, 0.36, 0.34, 0.33, 0.20.", "The electrons with a U may settle in several states, and this is the lowest that a search found in this cell.", "In our tests on oxides of tetravalent or pentavalent Cr, so narrow a gap in r²SCAN with a U was typically a quarter of HSE06's. So it may be several times too narrow, though the only one that we could set against measurement was too wide."]}, "run_times": {"relaxation_and_ground_state": ["The learned potential PET-OMat, first guess at the structure, which DFT may not use (14 atoms): 20 s on 4 vCPUs (AMD EPYC).", "r²SCAN+U+rVV10 single point, 54 runs: from 6 s (28 atoms, 18 k-points, spin-polarised, light settings) to 38 s (14 atoms, 192 k-points, spin-polarised) on 16 vCPUs, summing to 17 min.", "r²SCAN+U+rVV10 search for the lowest filling of the orbitals, 2 runs (14 atoms, 12 k-points, spin-polarised, light settings): 1.9 to 3.1 min each on 4 vCPUs (Intel Xeon).", "r²SCAN+U+rVV10 search for the lowest filling of the orbitals (28 atoms, 9 k-points, spin-polarised, light settings): 12 s on 16 vCPUs (Intel Xeon).", "r²SCAN+U+rVV10 relaxation, 9 runs: from 8 s (14 atoms, 48 k-points, spin-polarised, 2 steps) to 94 s (28 atoms, 60 k-points, spin-polarised, 11 steps) on 16 vCPUs, summing to 6.8 min.", "r²SCAN+U+rVV10 single point with band energies, 2 runs (28 atoms, 120 k-points, spin-polarised): 39 s (bands at 38 k-points) and 3.3 min (bands at 213 k-points) on 16 vCPUs.", "Together these used 7.8 vCPU-hours."]}}